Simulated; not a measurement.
{"material": "amorphous Ta₀.₉Hf₀.₁O₂.₄₅ on GaN", "family": "amorphous insulators on GaN and silicon carbide", "design": {"channel": "GaN", "host": "Ta", "guest": "Hf", "share": 0.1, "nitrogen": 0}, "what": "one cell of amorphous Ta₀.₉Hf₀.₁O₂.₄₅", "formula": "Hf3Ta26O71", "method": "Quenched from the melt with the learned potential PET-MAD, which also gave the vibrations, and relaxed with its cell in r²SCAN (our DFT code). The gap with vibrations is from one snapshot, so its difference from the gap at rest is noisy. A gap is at Γ. It passes over one filled level for every 20 anions, and up to as many empty ones that are spread over fewer than ten atoms. The optical permittivity is from r²SCAN in VASP.", "check_against_measurements": {"summary": "Barriers for holes were compared with 18 photoemission values from three groups, mostly of simple oxides on GaN. A change of insulator within one group's values was 0.63 eV off, against 1.03 eV for predicting no change, but among the metal oxides alone it was hardly better than predicting no change. Barriers for electrons failed the same check (1.6 eV off, no better than no change), and oxynitrides, the interface's own dipole and the other properties are unchecked.", "properties": {"barrier for holes": {"bar": "missed, with an error in a change of 0.63 eV, where 0.5 was allowed and predicting no change gives 1.03", "least_change_taken_as_resolved": "0.65 eV"}}, "failed": {"barrier for electrons": "an error in a change of 1.63 eV, against a bar of 0.50 and 1.60 for predicting no change"}}, "known_limit": "Against 12 measured cases on GaN and SiC, ten of this method's conduction edges were within about 0.8 eV, as often high as low. MgO's was about 3 eV too low, and that of an oxide of Al and Ti 1.5 eV too high. So a change in the barrier for electrons between insulators was no better than predicting none.", "caveats": ["By our own rule, a cell is partly crystallised if its cations' strongest Bragg peak is over half a perfect crystal's. Glassy ones have 0.15 to 0.4 of it, and some lie between.", "The hybrid's gaps of these glasses can miss those of real films by about 2 eV either way. Silica's is 9.9 eV against a measured 8.9 (Afanas'ev and Stesmans, 2000), and MgO's barriers on GaN are 2.3 eV for holes and 0.1 for electrons, against a measured 1.2 and 2.8 (Supardan and colleagues, 2019)."], "quench_ps": 14.1, "partly_crystallised": false, "density_g_cm3": 6.54, "optical_permittivity_zz": 3.819, "gap_ev": {"r2scan": 3.907, "hse06": 4.975, "dielectric_dependent_pbe0": 5.853, "dielectric_dependent_pbe0_with_vibrations": 5.679}, "cations": {"Hf": {"anions_around": 5.333, "median_bond_angstrom": 2.032}, "Ta": {"anions_around": 5.385, "median_bond_angstrom": 1.942}}, "largest_force_left_ev_angstrom": 0.059, "structure_from_learned_potential": {"lattice_angstrom": [[11.689, 0.0, 0.0], [0.0, 11.689, 0.0], [0.0, 0.0, 11.689]], "sites_fractional": [["O", 0.283, 0.4839, 0.1777], ["O", 0.1178, 0.7747, 0.0533], ["O", 0.991, 0.3472, 0.3418], ["Hf", 0.0602, 0.1918, 0.33], ["Ta", 0.6477, 0.5023, 0.2631], ["O", 0.7416, 0.6073, 0.5631], ["O", 0.9452, 0.6165, 0.9676], ["Ta", 0.6486, 0.0929, 0.9484], ["O", 0.3585, 0.692, 0.3439], ["O", 0.8634, 0.7847, 0.4459], ["Ta", 0.776, 0.0687, 0.4616], ["O", 0.4354, 0.0264, 0.1126], ["O", 0.6743, 0.6161, 0.8334], ["Ta", 0.066, 0.9109, 0.1704], ["O", 0.7238, 0.1913, 0.8395], ["O", 0.0558, 0.0545, 0.2296], ["O", 0.608, 0.7759, 0.4804], ["O", 0.1983, 0.6001, 0.9435], ["O", 0.6633, 0.044, 0.1022], ["O", 0.9099, 0.4318, 0.5561], ["Ta", 0.5619, 0.0001, 0.2244], ["Ta", 0.5313, 0.288, 0.1525], ["O", 0.3698, 0.799, 0.5261], ["O", 0.9137, 0.548, 0.7554], ["O", 0.4973, 0.8272, 0.7454], ["O", 0.1462, 0.5556, 0.7308], ["O", 0.7513, 0.3684, 0.6971], ["O", 0.8, 0.7801, 0.71], ["Ta", 0.3109, 0.0999, 0.0419], ["O", 0.9174, 0.1026, 0.406], ["Ta", 0.0963, 0.202, 0.8412], ["O", 0.4368, 0.9345, 0.319], ["Ta", 0.2665, 0.4946, 0.8336], ["O", 0.3489, 0.0788, 0.8939], ["Hf", 0.9128, 0.6884, 0.3062], ["Ta", 0.0281, 0.4486, 0.7026], ["Ta", 0.404, 0.947, 0.7968], ["O", 0.4834, 0.4331, 0.2212], ["O", 0.5383, 0.1713, 0.2548], ["Ta", 0.2209, 0.3596, 0.0982], ["O", 0.6765, 0.3655, 0.1759], ["O", 0.3023, 0.3961, 0.9545], ["Ta", 0.529, 0.6747, 0.8009], ["Ta", 0.0564, 0.462, 0.4319], ["Ta", 0.3116, 0.8603, 0.3799], ["Ta", 0.7459, 0.4515, 0.5521], ["O", 0.176, 0.1664, 0.6984], ["O", 0.1867, 0.8553, 0.2761], ["O", 0.8869, 0.0639, 0.7201], ["O", 0.5225, 0.636, 0.6423], ["O", 0.9565, 0.1574, 0.9116], ["O", 0.6063, 0.8441, 0.1863], ["O", 0.5336, 0.5746, 0.3654], ["O", 0.7199, 0.4252, 0.3949], ["O", 0.9661, 0.2835, 0.7324], ["O", 0.5721, 0.2286, 0.006], ["O", 0.7782, 0.9885, 0.9201], ["Ta", 0.3573, 0.5121, 0.3258], ["Ta", 0.6338, 0.7384, 0.0671], ["O", 0.2787, 0.8564, 0.8531], ["O", 0.7694, 0.612, 0.2669], ["Ta", 0.8145, 0.2217, 0.7138], ["O", 0.1621, 0.1884, 0.4609], ["O", 0.1963, 0.5044, 0.3693], ["O", 0.4056, 0.5867, 0.8419], ["O", 0.1672, 0.2577, 0.2118], ["O", 0.5453, 0.0112, 0.8653], ["O", 0.7704, 0.7534, 0.9922], ["O", 0.1813, 0.2095, 0.9811], ["O", 0.939, 0.8398, 0.2292], ["O", 0.1085, 0.0236, 0.8443], ["O", 0.0833, 0.4345, 0.0607], ["O", 0.3464, 0.4151, 0.7054], ["O", 0.5259, 0.7596, 0.9541], ["O", 0.9878, 0.6038, 0.4329], ["O", 0.9921, 0.8363, 0.8415], ["O", 0.2085, 0.9745, 0.0574], ["O", 0.0313, 0.6194, 0.2045], ["Ta", 0.132, 0.8762, 0.9236], ["Ta", 0.0735, 0.5998, 0.0501], ["O", 0.3659, 0.2483, 0.11], ["O", 0.3725, 0.5446, 0.5096], ["O", 0.6735, 0.0292, 0.3463], ["O", 0.7565, 0.9478, 0.5581], ["Ta", 0.925, 0.9985, 0.8644], ["O", 0.1262, 0.3691, 0.8231], ["Ta", 0.4736, 0.6814, 0.493], ["Ta", 0.2611, 0.1214, 0.5692], ["O", 0.358, 0.013, 0.6659], ["Hf", 0.8374, 0.6776, 0.8424], ["O", 0.6105, 0.5921, 0.1203], ["O", 0.3792, 0.3701, 0.4005], ["O", 0.748, 0.191, 0.563], ["O", 0.2553, 0.9848, 0.4688], ["Ta", 0.4174, 0.3892, 0.563], ["O", 0.3818, 0.2232, 0.5647], ["O", 0.9982, 0.9535, 0.0214], ["O", 0.12, 0.4091, 0.5696], ["Ta", 0.7543, 0.7783, 0.555], ["O", 0.5728, 0.4057, 0.5712]]}, "structure_after_r2scan": {"lattice_angstrom": [[11.593, -0.245, -0.12], [-0.245, 11.762, -0.077], [-0.12, -0.077, 11.879]], "sites_fractional": [["O", 0.2815, 0.4813, 0.1815], ["O", 0.1137, 0.7766, 0.0487], ["O", 0.987, 0.3396, 0.3472], ["Hf", 0.0594, 0.1892, 0.327], ["Ta", 0.6479, 0.505, 0.2672], ["O", 0.7464, 0.6029, 0.5615], ["O", 0.9496, 0.6107, 0.9615], ["Ta", 0.6434, 0.1027, 0.9533], ["O", 0.3554, 0.6892, 0.3481], ["O", 0.8858, 0.7737, 0.4532], ["Ta", 0.7745, 0.067, 0.4575], ["O", 0.4369, 0.0333, 0.102], ["O", 0.6768, 0.6205, 0.8279], ["Ta", 0.065, 0.9059, 0.17], ["O", 0.7189, 0.1951, 0.844], ["O", 0.063, 0.0468, 0.2346], ["O", 0.6214, 0.7698, 0.4723], ["O", 0.2062, 0.5998, 0.9497], ["O", 0.6688, 0.0675, 0.108], ["O", 0.9107, 0.4307, 0.556], ["Ta", 0.5617, 0.0072, 0.2158], ["Ta", 0.5287, 0.29, 0.1532], ["O", 0.3858, 0.8098, 0.518], ["O", 0.9134, 0.5486, 0.751], ["O", 0.488, 0.8307, 0.7532], ["O", 0.146, 0.5557, 0.7398], ["O", 0.7531, 0.3615, 0.6945], ["O", 0.8033, 0.7786, 0.7058], ["Ta", 0.3091, 0.1042, 0.0351], ["O", 0.9127, 0.1064, 0.3969], ["Ta", 0.095, 0.2, 0.8354], ["O", 0.4333, 0.9328, 0.303], ["Ta", 0.2678, 0.4939, 0.8381], ["O", 0.3435, 0.0837, 0.8889], ["Hf", 0.9283, 0.6843, 0.3099], ["Ta", 0.026, 0.4468, 0.7041], ["Ta", 0.3962, 0.9495, 0.7967], ["O", 0.4816, 0.4304, 0.2248], ["O", 0.535, 0.1759, 0.254], ["Ta", 0.2163, 0.3593, 0.0958], ["O", 0.6758, 0.3731, 0.1773], ["O", 0.3046, 0.4004, 0.9585], ["Ta", 0.5327, 0.6801, 0.7982], ["Ta", 0.0566, 0.4535, 0.4387], ["Ta", 0.3139, 0.8597, 0.3755], ["Ta", 0.7437, 0.4487, 0.5538], ["O", 0.1691, 0.1591, 0.6943], ["O", 0.1842, 0.848, 0.2732], ["O", 0.8728, 0.0584, 0.73], ["O", 0.527, 0.6502, 0.6401], ["O", 0.9558, 0.1576, 0.9109], ["O", 0.6144, 0.8594, 0.1713], ["O", 0.532, 0.5762, 0.3652], ["O", 0.7082, 0.4218, 0.4008], ["O", 0.9638, 0.2784, 0.7312], ["O", 0.564, 0.2349, 0.0059], ["O", 0.7682, 0.9935, 0.9305], ["Ta", 0.3582, 0.5069, 0.3294], ["Ta", 0.644, 0.7424, 0.0659], ["O", 0.2682, 0.859, 0.8518], ["O", 0.7817, 0.6039, 0.2799], ["Ta", 0.8078, 0.2163, 0.7166], ["O", 0.1609, 0.1843, 0.4588], ["O", 0.1983, 0.488, 0.3736], ["O", 0.4095, 0.5875, 0.8369], ["O", 0.157, 0.26, 0.2057], ["O", 0.5389, 0.0149, 0.8707], ["O", 0.7803, 0.7508, 0.9908], ["O", 0.1809, 0.2108, 0.9759], ["O", 0.9368, 0.8351, 0.2295], ["O", 0.0995, 0.0229, 0.8457], ["O", 0.0808, 0.4329, 0.0557], ["O", 0.3414, 0.4169, 0.7067], ["O", 0.5351, 0.7558, 0.9536], ["O", 0.005, 0.5985, 0.4308], ["O", 0.979, 0.8339, 0.8461], ["O", 0.2058, 0.9777, 0.0548], ["O", 0.0378, 0.6207, 0.1994], ["Ta", 0.1243, 0.8795, 0.9239], ["Ta", 0.0772, 0.5981, 0.0477], ["O", 0.3601, 0.2503, 0.112], ["O", 0.3762, 0.5458, 0.5118], ["O", 0.6626, 0.0304, 0.3476], ["O", 0.774, 0.9409, 0.5433], ["Ta", 0.914, 0.9985, 0.8728], ["O", 0.1282, 0.3667, 0.8206], ["Ta", 0.4776, 0.6858, 0.4903], ["Ta", 0.2582, 0.1177, 0.5678], ["O", 0.3526, 0.0136, 0.6661], ["Hf", 0.8447, 0.6792, 0.8386], ["O", 0.6163, 0.6032, 0.1337], ["O", 0.382, 0.3694, 0.4053], ["O", 0.7451, 0.179, 0.5674], ["O", 0.2609, 0.9845, 0.4627], ["Ta", 0.4134, 0.3932, 0.5683], ["O", 0.3776, 0.225, 0.5684], ["O", 0.993, 0.9526, 0.0239], ["O", 0.1212, 0.4089, 0.5776], ["Ta", 0.7681, 0.7728, 0.5507], ["O", 0.5701, 0.4116, 0.5831]]}, "run_times": ["r²SCAN and HSE06 on the channel's crystal in our DFT code (4 atoms): 11 s on 16 vCPUs (Intel Xeon).", "melt, quench and vibrations of the glass with PET-MAD, 6 runs (100 atoms): 1,590 to 1,985 s each on 4 vCPUs (AMD EPYC).", "r²SCAN relaxation of the glass in our DFT code, 6 runs (100 atoms): 165 to 435 s each on 16 vCPUs (AMD EPYC, Intel Xeon).", "levels of the glass in our DFT code, once with HSE06 and twice with dielectric-dependent PBE0, 6 runs (100 atoms): 236 to 501 s each on 16 vCPUs (AMD EPYC).", "melt and quench of the insulator on the channel with PET-MAD, 10 runs (277 atoms): 744 to 1,832 s each on 16 vCPUs (AMD EPYC, Intel Xeon).", "r²SCAN relaxation of the stack in our DFT code, 10 runs (367 atoms): 449 to 983 s each on 16 vCPUs (AMD EPYC, Intel Xeon)."]}